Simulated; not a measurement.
{"formula": "Ta3As", "space_group": "I-4", "property": "plasma frequency and Fermi velocity", "method": {"name": "r²SCAN", "program": "The DFT code and BoltzTraP2 26.3.1", "known_error": "In our tests on 28 metals, its plasma frequencies missed the measured ones by 13% in the median and were mostly too high, most of all in the magnets Fe and FeSn, at 1.7 and 2.6 times the measured."}, "notes": ["BoltzTraP2 interpolated the bands from 143 irreducible k-points. The sums over the Fermi surface are at 300 K, without spin–orbit coupling. The plasma frequency is Drude's, unscreened. All electrons are taken to have one mean free path λ, which isn't calculated. Correlations that make electrons heavier are left out."], "values": {"plasma_frequency_eV": 1.81, "rms_fermi_velocity_1e5_m_per_s": 2.12, "resistivity_times_mean_free_path_1e-16_ohm_m2": 34.9, "lowest_plasma_frequency_eV": 1.62, "highest_plasma_frequency_eV": 2.15, "resistivity_times_mean_free_path_along_best_axis_1e-16_ohm_m2": 28.3, "resistivity_times_mean_free_path_along_worst_axis_1e-16_ohm_m2": 39.5}, "structure": {"cell": {"a": 10.344, "c": 5.12}, "sites": [["Ta", "8g", 0.0144, 0.1444, 0.2395], ["Ta", "8g", 0.0849, 0.5968, 0.0159], ["Ta", "8g", 0.1904, 0.7159, 0.4965], ["As", "8g", 0.0255, 0.2092, 0.7401]], "relaxed_in": "r²SCAN", "starting_structure": "a calculated one from the Alexandria database"}, "ground_state": {"method": "r²SCAN", "program": "dft", "energy_above_hull_meV_per_atom": 19, "magnetic_order": "none"}, "notes_on_the_results": {"notes": ["The plasma frequency is 1.62 eV in the ab plane and 2.15 along c, with a root mean square of 1.81. On their own k-mesh, these sums have 0.48 states per eV and atom at the Fermi level.", "The resistivity times λ is 39.5 × 10⁻¹⁶ Ω m² in the ab plane and 28.3 along c, with a harmonic mean of 34.9.", "The remaining notes are on the crystal's structure and ground state.", "The crystal lies 19 meV per atom above another structure of this formula, one from the Materials Project in space group P4_2/n."]}, "run_times": {"this_property": ["r²SCAN single point with band energies, 3 runs (16 atoms, 160 k-points): from 26 s (bands at 50 k-points) to 68 s (bands at 320 k-points) on 16 vCPUs (Intel Xeon), summing to 2.4 min.", "BoltzTraP2, band interpolation and Boltzmann transport, 2 runs (16 atoms): 2 s (6 bands, 50 irreducible k-points) and 2 s (7 bands, 143 irreducible k-points) on 4 vCPUs (Intel Xeon).", "Together these used 39 vCPU-minutes."]}}